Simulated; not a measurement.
{"formula": "PbF2", "space_group": "Fm-3m", "property": "the elastic constants, and the bulk, shear and Young's moduli", "method": {"name": "small strains, starting from the crystal as relaxed in OFR2", "program": "VASP 6.6.1", "run_in": "OFR2", "as_run": ["VASP strained the relaxed crystal, in OFR2."], "in_general": "The cell is strained slightly along each independent direction, its atoms are relaxed, and the elastic constants are read from the stresses, in the ground state's own method and magnetic order. The moduli are Hill's means for a dense polycrystal at 0 K. They say how a perfect crystal gives at first, and nothing of when it yields or breaks. Our DFT code, VASP or ABINIT gives the forces and stresses, and our own scripts fit the constants to them. Outside our DFT code they also relax the atoms, and they correct VASP's stress for its cutoff."}, "notes": ["VASP strained the relaxed crystal, in OFR2."], "values": {"bulk_modulus_in_GPa": 79, "shear_modulus_in_GPa": 23, "Young's_modulus_in_GPa": 64}, "structure": {"cell": {"a": 5.887}, "sites": [["Pb", "4a", 0, 0, 0], ["F", "8c", 0.25, 0.25, 0.25]], "relaxed_in": "OFR2", "starting_structure": "a measured one from the Crystallography Open Database"}, "notes_on_the_results": {"notes": ["Elastic constants in GPa (atoms relaxed under strains of about 1%): C₁₁ = 114, C₁₂ = 61.1, C₄₄ = 21.4.", "A polycrystal, by Hill's mean: bulk modulus 78.7 GPa, shear modulus 23.3 GPa, Young's modulus 63.5 GPa, Poisson's ratio 0.37."]}, "run_times": {"this_calculation": ["The learned potential PET-OMat, finite-difference Hessian to precondition DFT's relaxation, 2 runs (3 atoms): 9 s each on 4 vCPUs (AMD EPYC).", "VASP, OFR2 relaxation in a fixed cell for the elastic constants, 2 runs (3 atoms, 7×7×7 k-mesh, 3 steps): 74 to 88 s each on 4 vCPUs (Intel Xeon).", "Together these used 12 vCPU-minutes."]}}